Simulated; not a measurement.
{"formula": "Ta2WRu", "space_group": "Fm-3m", "property": "optical response and colour of a metal", "method": {"name": "r²SCAN", "program": "dft", "known_error": "In our tests on 21 metals, its reflectance near 633 nm missed the measured one by 4 percentage points in the median, but by 19 to 28 in copper, TiN and AuAl₂, and in an earlier test by 38 in VN."}, "notes": ["The spectrum is that of independent particles, without local fields or spin–orbit coupling. The free electrons' damping isn't calculated, but taken as 0.1 eV. The transitions between bands are smeared by 0.1 eV, and their lifetimes, which would smooth peaks and dips, are left out.", "A reflectance is a flat surface's at normal incidence, and the colour is that of its mirror reflection in daylight. They and ε are means over polarisations. The film is free-standing and has that mean ε, and the sunlight is AM1.5G. The sphere is far smaller than the wavelength, and a value for a range is a mean over photon energy.", "The lowest plasmon is taken as the first energy at which ε₁ rises through zero with an ε₂ under 2, or under 5 if that zero is sharp. The strongest peak of energy loss can lie far higher. Over 8 eV ε₁ often grazes zero, so the plasmon can be many eV wide, and another zero could have counted. Its energy hasn't been tested against measurement."], "structure": {"cell": {"a": 6.378}, "sites": [["Ta", "8c", 0.25, 0.25, 0.25], ["W", "4a", 0, 0, 0], ["Ru", "4b", 0.5, 0.5, 0.5]], "relaxed_in": "r²SCAN", "starting_structure": "a calculated one from the Materials Project"}, "values": {"unscreened_plasma_energy_of_free_electrons_eV": 3.85, "lowest_plasmon_eV": 15.9, "interband_onset_eV": null, "reflectance_percent": {"450 nm": 58, "550 nm": 65, "633 nm": 66, "650 nm": 64}, "permittivity_at_633_nm": {"ε1": 15, "ε2": 56}, "interband_ε2": {"0.5 eV": 19, "0.75 eV": 47, "1 eV": 38, "1.25 eV": 40, "1.5 eV": 46, "2 eV": 57, "3 eV": 27, "5 eV": 18}, "colour_CIELAB": {"L*": 84, "a*": 0, "b*": 6, "C*": 6}, "sunlight_absorbed_by_an_opaque_piece_percent": 38, "daylight_through_a_10_nm_film_percent": 10, "absorption_of_a_small_sphere_in_water_um2_per_um3": {"400 to 700 nm": 8.1, "700 to 1350 nm": 2.5}, "mean_interband_ε2_from_800_to_2500_nm": 40}, "ground_state": {"method": "r²SCAN", "program": "dft", "energy_above_hull_meV_per_atom": 0, "magnetic_order": "none"}, "notes_on_the_results": {"notes": ["The mean ε₁ first rises through zero at 0.47 eV, but with an ε₂ of 31 that is too damped to count as a plasmon. The lowest zero that is sharp, or has little loss, is the plasmon at 15.90 eV.", "Up to 8 eV, the mean ε₂ of the transitions between bands has local peaks of 54 at 0.8 eV, 48 at 1.4 eV, 57 at 2.0 eV and 18 at 4.9 eV. It is already over 1 at 0.3 eV, the lowest energy that is looked at, so no onset is given. A clear window, in which it stays under 1 just above the plasmon, is looked for only where the plasmon lies under 5 eV.", "The absorption of a small sphere of it in water has no strong, clear peak between 0.5 and 5 eV, but rises to 30 μm² per μm³ by 5 eV. The sphere's plasmon needs ε₁ near −3.5 and a small ε₂."]}, "run_times": {"this_property": ["r²SCAN single point with independent-particle optics (4 atoms, 1,024 k-points, 41 empty bands, k·p interpolation between the k-points): 2.0 min on 4 vCPUs (AMD EPYC)."]}}